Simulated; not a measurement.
{"material": "AuCu₃ on AlGaSb₂(001)", "family": "metallic compounds on III–V and II–VI semiconductors", "design": {"semiconductor": "AlGaSb2", "face": "(001)", "contact": "AuCu3"}, "name": "AuCu₃ on AlGaSb₂(001)", "semiconductor": "AlGaSb2", "semiconductor_face": "(001)", "contact": "AuCu3", "contact_structure": "relaxed from COD 9013496", "contact_space_group": "Pm-3m", "spin": "none, so any magnetic order is left out", "terminating_element": null, "segregated_element": null, "method": "Periodic cells of alternating semiconductor and contact, each with two interfaces and its own orientation of the contact, which takes the strain. The learned potential PET-MAD chose each cell's endings and arrangement. Our DFT code then relaxed all but the semiconductor's middle in r²SCAN (PAW, 480 eV). A barrier joins r²SCAN's Fermi level to the bulk's HSE06 band edges through the electrostatic potential in that middle, with spin–orbit coupling in the valence edge. It and the interface energy are means of the cell's two interfaces. The interface energy is against the bulk semiconductor and the strained contact, whose strain energy is the learned potential's, at the chemical potentials given, which are in the middle of any range that is left free, and against the pure element for any added atoms. That with no reservoir has each cell at the potentials that favour it least, of those that the two crystals allow with the difference between the two mixed elements held as given. A relaxation has settled once its forces are under 0.12 eV/Å and the next step promises under 0.03 eV, or once they are under 0.35 eV/Å and two steps have gained under 0.03 eV.", "check_against_measurements": {"summary": "This method failed its comparison with measurements on such contacts. Against 47 published barriers of cleanly laid contacts on III–V crystals, nearly all pure metals and two on an antimony-covered face, it was 0.30 eV off (root mean square), and 0.19 eV too low on average. The difference between two contacts on one crystal was 0.22 eV off, which is worse than the 0.17 eV of predicting none, though the difference between two semiconductors under one metal did beat that. These compounds, the ordered alloys and interface energies are unchecked. So these values are this method's, and aren't known to be a real contact's.", "properties": {}}, "notes": ["every interface is clean and at 0 K; the search lets the outer 3 to 4 Å of each crystal mix, which for a reactive metal can take up most or all of the contact, as that may be only 11 Å thick", "the search is short and can miss the lowest arrangement, and the barriers have no image lowering or band bending", "the k-mesh is shifted to leave out the zone's centre, so states at a band's very edge aren't sampled; a negative barrier means that the Fermi level lies in the band, and its size is rough", "VASP supplied the band edges' small steps from the k-mesh to the true extrema, and the spin–orbit shift", "the two mixed elements' chemical potentials differ as the energies of formation of AlSb and GaSb do, or as nearly as the contact allows", "AlGaSb₂ is an ordered crystal, which stands for the alloy with equal parts", "a parent compound's calculated gap is 0.2 to 0.4 eV too narrow, so this crystal's is probably narrower than the real alloy's"], "caution": "Some of these results are doubtful; see the notes after them.", "electron_barrier_eV": 0.46, "hole_barrier_eV": 0.38, "hse06_band_gap_eV": 0.85, "interface_energy_J_per_m2": 0.65, "interface_energy_with_no_reservoir_J_per_m2": 0.77, "values_are": "means over the cells", "cells_without_a_result": 0, "barrier_standard_error_eV": 0.14, "barrier_standard_error_is": "from the 0.14 eV by which such a contact's cells usually scatter", "chemical_potentials_against_the_elements_eV": {"Al": -0.3, "Ga": -0.23, "Sb": -0.23, "Au": -0.08, "Cu": -0.03}, "cells": [{"contact_face": "(100)", "contact_strains_percent": [4.4, 4.4], "area_angstrom2": 76.0, "formula": "Al20Au27Cu65Ga16Sb33", "electron_barrier_eV": 0.46, "hole_barrier_eV": 0.38, "interface_energy_J_per_m2": 0.65, "rough_electron_barriers_at_the_semiconductors_upper_and_lower_faces_from_the_field_in_its_middle_eV": [0.56, 0.37], "k_mesh": [4, 4, 1], "largest_force_eV_per_angstrom": 0.025, "relaxation_settled": true, "thickest_mixed_layer_angstrom": 1.9, "contact_atoms": 92, "contact_atoms_over_3.6_angstrom_from_the_semiconductors": 57, "structure_from_the_learned_potential": {"lattice_angstrom": [[8.716, 0.0, 0.0], [0.0, 8.716, 0.0], [-1.552, -2.892, 42.697]], "species": ["Cu", "Cu", "Cu", "Cu", "Cu", "Cu", "Cu", "Cu", "Cu", "Cu", "Cu", "Cu", "Cu", "Cu", "Al", "Au", "Au", "Au", "Au", "Au", "Cu", "Al", "Au", "Al", "Al", "Sb", "Sb", "Sb", "Sb", "Sb", "Ga", "Ga", "Ga", "Ga", "Sb", "Sb", "Sb", "Sb", "Al", "Al", "Al", "Al", "Sb", "Sb", "Sb", "Sb", "Ga", "Ga", "Ga", "Ga", "Sb", "Sb", "Sb", "Sb", "Al", "Al", "Al", "Al", "Sb", "Sb", "Sb", "Sb", "Ga", "Ga", "Ga", "Ga", "Sb", "Sb", "Sb", "Sb", "Al", "Al", "Al", "Al", "Sb", "Sb", "Sb", "Sb", "Ga", "Ga", "Ga", "Ga", "Sb", "Sb", "Sb", "Sb", "Al", "Al", "Au", "Au", "Al", "Au", "Au", "Au", "Cu", "Au", "Cu", "Al", "Cu", "Cu", "Cu", "Cu", "Cu", "Cu", "Cu", "Cu", "Cu", "Cu", "Cu", "Cu", "Cu", "Cu", "Au", "Cu", "Au", "Cu", "Au", "Cu", "Au", "Cu", "Au", "Cu", "Cu", "Cu", "Cu", "Cu", "Cu", "Cu", "Cu", "Cu", "Cu", "Cu", "Au", "Cu", "Au", "Cu", "Au", "Cu", "Au", "Cu", "Au", "Cu", "Cu", "Cu", "Cu", "Cu", "Cu", "Cu", "Cu", "Cu", "Cu", "Cu", "Au", "Cu", "Au", "Cu", "Au", "Cu", "Au", "Cu", "Au"], "cartesian_positions_angstrom": [[4.92, 5.681, -14.834], [5.811, 8.273, -14.801], [6.642, 2.181, -14.802], [7.546, 4.79, -14.778], [3.083, 0.488, -14.756], [4.022, 3.093, -14.769], [1.336, 3.977, -14.724], [2.204, 6.633, -14.721], [8.452, 7.47, -14.68], [0.509, 1.312, -14.674], [4.029, 7.454, -13.193], [2.253, 2.278, -13.171], [7.502, 0.413, -13.036], [0.531, 5.702, -13.053], [5.752, 3.998, -13.052], [4.914, 1.215, -13.03], [6.648, 6.447, -13.0], [3.231, 4.958, -12.974], [8.159, 3.027, -12.848], [1.475, 8.411, -12.659], [4.014, 3.046, -11.465], [2.262, 6.562, -11.136], [1.395, 4.024, -11.087], [6.492, 1.89, -11.028], [2.107, 1.428, -10.854], [6.642, 7.615, -10.652], [8.652, 2.161, -9.312], [4.302, 6.516, -9.292], [0.193, 6.509, -9.257], [4.36, 2.027, -9.175], [0.026, -0.017, -7.695], [-0.012, 4.317, -7.701], [4.345, -0.146, -7.635], [4.361, 4.291, -7.718], [6.537, 8.716, -6.152], [6.537, 4.358, -6.152], [2.179, 0.0, -6.152], [2.179, 4.358, -6.152], [6.537, 6.537, -4.608], [6.537, 2.179, -4.608], [2.179, 6.537, -4.608], [2.179, 2.179, -4.608], [8.716, 6.537, -3.064], [0.0, 2.179, -3.064], [4.358, 6.537, -3.064], [4.358, 2.179, -3.064], [0.0, 0.0, -1.532], [0.0, 4.358, -1.532], [4.358, 0.0, -1.532], [4.358, 4.358, -1.532], [6.537, 8.716, 0.0], [6.537, 4.358, 0.0], [2.179, 0.0, 0.0], [2.179, 4.358, 0.0], [6.537, 6.537, 1.544], [6.537, 2.179, 1.544], [2.179, 6.537, 1.544], [2.179, 2.179, 1.544], [8.716, 6.537, 3.088], [0.0, 2.179, 3.088], [4.358, 6.537, 3.088], [4.358, 2.179, 3.088], [0.0, 0.0, 4.62], [0.0, 4.358, 4.62], [4.358, 0.0, 4.62], [4.358, 4.358, 4.62], [6.537, 8.716, 6.152], [6.537, 4.358, 6.152], [2.179, 0.0, 6.152], [2.179, 4.358, 6.152], [6.578, 6.55, 7.699], [6.488, 2.169, 7.691], [2.155, 6.538, 7.695], [2.199, 2.175, 7.685], [4.365, 6.532, 9.186], [-0.012, 2.196, 9.186], [4.338, 2.094, 9.266], [0.014, 6.619, 9.306], [4.345, 4.354, 10.673], [8.679, 4.357, 10.727], [4.298, 8.611, 10.838], [0.104, 0.138, 10.853], [2.176, 4.316, 12.243], [6.484, 4.146, 12.291], [6.573, 8.668, 12.286], [2.212, 0.127, 12.527], [6.89, 6.468, 13.771], [1.805, 6.461, 13.824], [3.18, 2.4, 13.89], [4.494, 5.387, 13.941], [5.844, 2.006, 13.947], [8.642, 5.574, 15.351], [6.811, 0.019, 15.416], [7.746, 2.801, 15.557], [2.498, 4.456, 15.612], [3.368, 7.234, 15.67], [0.769, 8.084, 15.722], [1.538, 1.92, 15.764], [4.222, 1.079, 15.812], [5.043, 3.596, 15.807], [5.891, 6.259, 15.988], [0.79, 3.768, 17.304], [8.551, 0.975, 17.338], [1.603, 6.239, 17.357], [6.868, 4.515, 17.351], [2.437, 0.228, 17.38], [5.984, 1.886, 17.372], [3.284, 2.816, 17.376], [7.725, 7.166, 17.384], [4.123, 5.323, 17.41], [5.109, 8.115, 17.441], [0.732, 8.021, 19.143], [6.854, 0.191, 19.187], [5.945, 6.272, 19.065], [3.337, 7.159, 19.132], [2.453, 4.535, 19.177], [8.568, 5.417, 19.133], [7.716, 2.795, 19.142], [5.11, 3.647, 19.113], [4.193, 1.082, 19.124], [1.546, 1.945, 19.117], [8.589, 1.06, 20.925], [7.685, 7.138, 20.904], [5.073, 8.024, 20.884], [4.22, 5.403, 20.88], [1.601, 6.292, 20.895], [0.721, 3.671, 20.903], [6.818, 4.546, 20.892], [5.942, 1.934, 20.904], [3.336, 2.801, 20.875], [2.47, 0.204, 20.88], [0.732, 8.035, 22.647], [6.817, 0.183, 22.65], [5.943, 6.282, 22.65], [3.34, 7.163, 22.656], [2.475, 4.548, 22.659], [8.575, 5.413, 22.65], [7.696, 2.8, 22.657], [5.071, 3.666, 22.662], [4.206, 1.057, 22.669], [1.616, 1.94, 22.668], [8.572, 1.06, 24.406], [7.701, 7.16, 24.392], [5.081, 8.018, 24.421], [4.206, 5.408, 24.428], [1.589, 6.299, 24.415], [0.726, 3.684, 24.422], [6.834, 4.546, 24.396], [5.96, 1.917, 24.42], [3.34, 2.805, 24.459], [2.451, 0.191, 24.438], [0.705, 8.049, 26.218], [6.846, 0.162, 26.166], [5.969, 6.278, 26.172], [3.322, 7.149, 26.177], [2.452, 4.555, 26.195], [8.554, 5.443, 26.173], [7.704, 2.816, 26.175], [5.138, 3.675, 26.175], [4.218, 1.038, 26.17], [1.555, 1.95, 26.202]]}, "structure_relaxed_in_r2scan": {"lattice_angstrom": [[8.716, 0.0, 0.0], [0.0, 8.716, 0.0], [-1.56, -2.878, 42.658]], "species": ["Cu", "Cu", "Cu", "Cu", "Cu", "Cu", "Cu", "Cu", "Cu", "Cu", "Cu", "Cu", "Cu", "Cu", "Al", "Au", "Au", "Au", "Au", "Au", "Cu", "Al", "Au", "Al", "Al", "Sb", "Sb", "Sb", "Sb", "Sb", "Ga", "Ga", "Ga", "Ga", "Sb", "Sb", "Sb", "Sb", "Al", "Al", "Al", "Al", "Sb", "Sb", "Sb", "Sb", "Ga", "Ga", "Ga", "Ga", "Sb", "Sb", "Sb", "Sb", "Al", "Al", "Al", "Al", "Sb", "Sb", "Sb", "Sb", "Ga", "Ga", "Ga", "Ga", "Sb", "Sb", "Sb", "Sb", "Al", "Al", "Al", "Al", "Sb", "Sb", "Sb", "Sb", "Ga", "Ga", "Ga", "Ga", "Sb", "Sb", "Sb", "Sb", "Al", "Al", "Au", "Au", "Al", "Au", "Au", "Au", "Cu", "Au", "Cu", "Al", "Cu", "Cu", "Cu", "Cu", "Cu", "Cu", "Cu", "Cu", "Cu", "Cu", "Cu", "Cu", "Cu", "Cu", "Au", "Cu", "Au", "Cu", "Au", "Cu", "Au", "Cu", "Au", "Cu", "Cu", "Cu", "Cu", "Cu", "Cu", "Cu", "Cu", "Cu", "Cu", "Cu", "Au", "Cu", "Au", "Cu", "Au", "Cu", "Au", "Cu", "Au", "Cu", "Cu", "Cu", "Cu", "Cu", "Cu", "Cu", "Cu", "Cu", "Cu", "Cu", "Au", "Cu", "Au", "Cu", "Au", "Cu", "Au", "Cu", "Au"], "cartesian_positions_angstrom": [[4.926, 5.663, -14.825], [5.808, 8.259, -14.817], [6.652, 2.154, -14.814], [7.552, 4.778, -14.778], [3.104, 0.466, -14.77], [4.037, 3.093, -14.761], [1.335, 3.959, -14.748], [2.215, 6.616, -14.71], [8.456, 7.473, -14.678], [0.509, 1.299, -14.683], [4.038, 7.443, -13.189], [2.266, 2.252, -13.204], [7.518, 0.408, -13.031], [0.534, 5.686, -13.058], [5.765, 3.991, -13.04], [4.934, 1.198, -13.056], [6.652, 6.44, -13.024], [3.245, 4.947, -12.967], [8.176, 3.027, -12.879], [1.46, 8.413, -12.67], [4.03, 3.01, -11.487], [2.251, 6.568, -11.153], [1.425, 3.974, -11.12], [6.481, 1.894, -11.048], [2.112, 1.384, -10.862], [6.642, 7.616, -10.679], [8.642, 2.191, -9.334], [4.294, 6.546, -9.304], [0.207, 6.536, -9.241], [4.36, 2.055, -9.168], [0.03, 0.013, -7.692], [-0.014, 4.334, -7.703], [4.343, -0.129, -7.634], [4.359, 4.322, -7.722], [6.537, 8.716, -6.152], [6.537, 4.358, -6.152], [2.179, 0.0, -6.152], [2.179, 4.358, -6.152], [6.537, 6.537, -4.608], [6.537, 2.179, -4.608], [2.179, 6.537, -4.608], [2.179, 2.179, -4.608], [8.716, 6.537, -3.064], [0.0, 2.179, -3.064], [4.358, 6.537, -3.064], [4.358, 2.179, -3.064], [0.0, 0.0, -1.532], [0.0, 4.358, -1.532], [4.358, 0.0, -1.532], [4.358, 4.358, -1.532], [6.537, 8.716, 0.0], [6.537, 4.358, 0.0], [2.179, 0.0, 0.0], [2.179, 4.358, 0.0], [6.537, 6.537, 1.544], [6.537, 2.179, 1.544], [2.179, 6.537, 1.544], [2.179, 2.179, 1.544], [8.716, 6.537, 3.088], [0.0, 2.179, 3.088], [4.358, 6.537, 3.088], [4.358, 2.179, 3.088], [0.0, 0.0, 4.62], [0.0, 4.358, 4.62], [4.358, 0.0, 4.62], [4.358, 4.358, 4.62], [6.537, 8.716, 6.152], [6.537, 4.358, 6.152], [2.179, 0.0, 6.152], [2.179, 4.358, 6.152], [6.578, 6.551, 7.712], [6.498, 2.168, 7.702], [2.161, 6.536, 7.707], [2.192, 2.175, 7.695], [4.367, 6.534, 9.197], [-0.01, 2.19, 9.201], [4.336, 2.095, 9.278], [0.019, 6.617, 9.322], [4.355, 4.357, 10.693], [8.693, 4.354, 10.74], [4.282, 8.609, 10.851], [0.105, 0.132, 10.875], [2.182, 4.363, 12.263], [6.499, 4.158, 12.324], [6.554, 8.678, 12.296], [2.214, 0.14, 12.54], [6.894, 6.487, 13.808], [1.8, 6.489, 13.85], [3.178, 2.433, 13.901], [4.488, 5.411, 13.96], [5.859, 2.01, 13.975], [8.641, 5.573, 15.399], [6.818, 0.026, 15.467], [7.761, 2.798, 15.569], [2.489, 4.46, 15.608], [3.358, 7.226, 15.716], [0.767, 8.069, 15.741], [1.532, 1.911, 15.779], [4.223, 1.079, 15.795], [5.034, 3.591, 15.807], [5.877, 6.267, 16.024], [0.777, 3.771, 17.324], [8.562, 0.96, 17.372], [1.61, 6.228, 17.39], [6.865, 4.51, 17.364], [2.453, 0.236, 17.401], [5.998, 1.882, 17.368], [3.269, 2.825, 17.383], [7.714, 7.176, 17.415], [4.111, 5.294, 17.424], [5.094, 8.143, 17.453], [0.733, 8.009, 19.148], [6.841, 0.2, 19.197], [5.935, 6.27, 19.06], [3.344, 7.156, 19.138], [2.449, 4.54, 19.182], [8.562, 5.418, 19.137], [7.709, 2.794, 19.15], [5.101, 3.631, 19.103], [4.196, 1.086, 19.133], [1.545, 1.947, 19.124], [8.589, 1.056, 20.925], [7.676, 7.14, 20.896], [5.071, 8.021, 20.894], [4.234, 5.407, 20.882], [1.599, 6.29, 20.889], [0.708, 3.674, 20.908], [6.81, 4.542, 20.879], [5.938, 1.932, 20.911], [3.332, 2.805, 20.876], [2.467, 0.203, 20.883], [0.726, 8.036, 22.644], [6.824, 0.179, 22.65], [5.944, 6.282, 22.646], [3.326, 7.158, 22.653], [2.472, 4.545, 22.662], [8.569, 5.419, 22.638], [7.689, 2.797, 22.641], [5.068, 3.671, 22.659], [4.201, 1.054, 22.653], [1.611, 1.945, 22.657], [8.574, 1.063, 24.397], [7.71, 7.16, 24.392], [5.082, 8.019, 24.394], [4.195, 5.407, 24.414], [1.573, 6.303, 24.404], [0.717, 3.686, 24.411], [6.839, 4.543, 24.378], [5.946, 1.914, 24.407], [3.347, 2.786, 24.443], [2.443, 0.197, 24.424], [0.704, 8.046, 26.218], [6.834, 0.165, 26.132], [5.963, 6.272, 26.137], [3.326, 7.154, 26.136], [2.442, 4.547, 26.166], [8.553, 5.435, 26.155], [7.701, 2.815, 26.153], [5.138, 3.676, 26.151], [4.216, 1.033, 26.158], [1.55, 1.951, 26.183]]}}], "notes_on_the_results": {"notes": ["in its cell the two crystals have mixed, so the interface isn't abrupt: the barrier there is that of the mixed layer found, and not of the contact's own crystal and face, and the interface energy includes the heat of that reaction, as far as this thin cell and short search let it go", "the search could add or remove atoms at the chemical potentials given, as if from a reservoir, and the interface energy includes what that gained; had the two crystals been their only source, with pure elements left over or the alloy's proportions shifted, the same cells would give 0.77 J/m², or less if those elements reacted in turn", "along (001) this ordered alloy is a stack of pure planes, and the search tried only three of each face's four endings, so which parent compound's layer meets the contact, and a surplus of up to a plane, may come from that limit or from only a slight preference"]}, "run_times": ["structure search with the learned potential PET-MAD (161 atoms): 1,094 s on 16 vCPUs (AMD EPYC).", "r²SCAN relaxation in our DFT code (161 atoms): 406 s on 16 vCPUs (Intel Xeon).", "r²SCAN single point in our DFT code (161 atoms): 983 s on 60 vCPUs (AMD EPYC)."]}